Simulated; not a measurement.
{"formula": "BaCa2MnSe4", "space_group": "Cmcm", "property": "infrared spectrum", "method": {"name": "r²SCAN+rVV10, from the harmonic vibrations at Γ and the Born charges, with those charges from Berry phases, and with the electronic permittivity in HSE06", "program": "dft", "known_error": "In our tests of r²SCAN on 200 measured infrared and Raman lines of 41 crystals, half of the frequencies were within 1.6% and nine in ten within 7%, soft ones worst, but no intensity was compared with a measurement; none of those tests was on a magnet."}, "notes": ["By symmetry, the optical modes are 7Ag + 5B1g + 2B2g + 7B3g, seen in Raman spectra alone; 8B1u + 8B2u + 5B3u, seen in infrared spectra alone; and 3Au, seen in neither.", "Only a few kinds of bond are examined in naming a mode's motion, so it may also stretch others.", "The magnetic order has less symmetry than the atoms, and the modes are averaged over its domains, so any splitting that it causes is left out.", "The lines are at their harmonic, transverse frequencies, and a negative one is imaginary. Stability away from Γ wasn't calculated. Intensities are areas, averaged over directions and for a mole of the formula as it's written. A relative one has the largest as 100, and is null where symmetry forbids the line. Brackets give the direction of the field that is absorbed. Only the main shares of the kinetic energy are given.", "The remaining notes are on the crystal's structure and ground state.", "Without a U, the gap in r²SCAN+rVV10 of a compound with moments on an open d shell can be several times too narrow.", "r²SCAN+rVV10 can choose the wrong magnetic order, or give one to a crystal that really has none."], "caution": "Some of these results are doubtful; see the notes after them.", "values": {"infrared_active_lines": 21, "strongest_line_cm-1": null, "as_calculated_for_the_unstable_structure": {"strongest_line_cm-1": 190, "its_intensity_km_per_mol": 456, "total_intensity_km_per_mol": 1882, "highest_polar_longitudinal_frequency_cm-1": 276, "lines": [{"frequency_cm-1": -29, "symmetry": "B1u (∥ c)", "relative_intensity": 8, "raman_active": false, "kinetic_energy": "Se 63%, Ba 31%"}, {"frequency_cm-1": 47, "symmetry": "B1g", "relative_intensity": null, "raman_active": true, "kinetic_energy": "Ba 45%, Se 41%"}, {"frequency_cm-1": 50, "symmetry": "Ag", "relative_intensity": null, "raman_active": true, "kinetic_energy": "Ba 45%, Se 39%"}, {"frequency_cm-1": 53, "symmetry": "B2u (∥ b)", "relative_intensity": 3, "raman_active": false, "kinetic_energy": "Se 91%"}, {"frequency_cm-1": 54, "symmetry": "B3g", "relative_intensity": null, "raman_active": true, "kinetic_energy": "Ba 84%, Se 16%"}, {"frequency_cm-1": 60, "symmetry": "Au", "relative_intensity": null, "raman_active": false, "kinetic_energy": "Se 72%, Ca 28%"}, {"frequency_cm-1": 66, "symmetry": "B1u (∥ c)", "relative_intensity": 8, "raman_active": false, "kinetic_energy": "Se 73%, Ca 19%"}, {"frequency_cm-1": 83, "symmetry": "B3u (∥ a)", "relative_intensity": 2, "raman_active": false, "kinetic_energy": "Ba 47%, Se 33%, Ca 20%"}, {"frequency_cm-1": 89, "symmetry": "B1u (∥ c)", "relative_intensity": 1, "raman_active": false, "kinetic_energy": "Ba 42%, Se 41%"}, {"frequency_cm-1": 92, "symmetry": "B2u (∥ b)", "relative_intensity": 3, "raman_active": false, "kinetic_energy": "Se 49%, Ba 23%, Ca 20%"}, {"frequency_cm-1": 93, "symmetry": "B2g", "relative_intensity": null, "raman_active": true, "kinetic_energy": "Se 92%"}, {"frequency_cm-1": 95, "symmetry": "B3u (∥ a)", "relative_intensity": 0, "raman_active": false, "kinetic_energy": "Se 53%, Mn 35%"}, {"frequency_cm-1": 95, "symmetry": "B1g", "relative_intensity": null, "raman_active": true, "kinetic_energy": "Se 42%, Mn 33%, Ba 25%"}, {"frequency_cm-1": 97, "symmetry": "B3g", "relative_intensity": null, "raman_active": true, "kinetic_energy": "Se 81%"}, {"frequency_cm-1": 105, "symmetry": "B1g", "relative_intensity": null, "raman_active": true, "kinetic_energy": "Se 62%, Ba 30%"}, {"frequency_cm-1": 106, "symmetry": "B3g", "relative_intensity": null, "raman_active": true, "kinetic_energy": "Se 62%, Mn 26%"}, {"frequency_cm-1": 107, "symmetry": "Au", "relative_intensity": null, "raman_active": false, "kinetic_energy": "Se 91%"}, {"frequency_cm-1": 111, "symmetry": "B2u (∥ b)", "relative_intensity": 9, "raman_active": false, "kinetic_energy": "Se 43%, Ba 42%"}, {"frequency_cm-1": 111, "symmetry": "Ag", "relative_intensity": null, "raman_active": true, "kinetic_energy": "Ba 46%, Se 33%"}, {"frequency_cm-1": 112, "symmetry": "B3u (∥ a)", "relative_intensity": 18, "raman_active": false, "kinetic_energy": "Se 77%, Ba 18%"}, {"frequency_cm-1": 114, "symmetry": "B1u (∥ c)", "relative_intensity": 0, "raman_active": false, "kinetic_energy": "Se 94%"}, {"frequency_cm-1": 120, "symmetry": "B3g", "relative_intensity": null, "raman_active": true, "kinetic_energy": "Se 74%"}, {"frequency_cm-1": 132, "symmetry": "Ag", "relative_intensity": null, "raman_active": true, "kinetic_energy": "Se 85%"}, {"frequency_cm-1": 135, "symmetry": "B1u (∥ c)", "relative_intensity": 15, "raman_active": false, "kinetic_energy": "Se 76%"}, {"frequency_cm-1": 139, "symmetry": "B2u (∥ b)", "relative_intensity": 21, "raman_active": false, "kinetic_energy": "Se 80%"}, {"frequency_cm-1": 154, "symmetry": "Ag", "relative_intensity": null, "raman_active": true, "kinetic_energy": "Se 63%, Ca 30%"}, {"frequency_cm-1": 162, "symmetry": "B2g", "relative_intensity": null, "raman_active": true, "kinetic_energy": "Ca 92%"}, {"frequency_cm-1": 162, "symmetry": "B1g", "relative_intensity": null, "raman_active": true, "kinetic_energy": "Ca 90%"}, {"frequency_cm-1": 162, "symmetry": "B2u (∥ b)", "relative_intensity": 8, "raman_active": false, "kinetic_energy": "Se 84%"}, {"frequency_cm-1": 182, "symmetry": "B2u (∥ b)", "relative_intensity": 27, "raman_active": false, "kinetic_energy": "Ca 45%, Se 39%, Mn 16%"}, {"frequency_cm-1": 182, "symmetry": "B1u (∥ c)", "relative_intensity": 2, "raman_active": false, "kinetic_energy": "Ca 60%, Se 33%"}, {"frequency_cm-1": 188, "symmetry": "B3g", "relative_intensity": null, "raman_active": true, "kinetic_energy": "Ca 80%, Se 17%"}, {"frequency_cm-1": 190, "symmetry": "Au", "relative_intensity": null, "raman_active": false, "kinetic_energy": "Ca 63%, Se 37%"}, {"frequency_cm-1": 190, "symmetry": "B3u (∥ a)", "relative_intensity": 100, "raman_active": false, "kinetic_energy": "Ca 62%, Se 37%"}, {"frequency_cm-1": 193, "symmetry": "Ag", "relative_intensity": null, "raman_active": true, "kinetic_energy": "Ca 73%, Se 22%"}, {"frequency_cm-1": 202, "symmetry": "B1u (∥ c)", "relative_intensity": 80, "raman_active": false, "kinetic_energy": "Ca 72%, Se 27%"}, {"frequency_cm-1": 217, "symmetry": "B2u (∥ b)", "relative_intensity": 47, "raman_active": false, "kinetic_energy": "Ca 53%, Mn 28%, Se 18%"}, {"frequency_cm-1": 220, "symmetry": "B3g", "relative_intensity": null, "raman_active": true, "kinetic_energy": "Ca 94%"}, {"frequency_cm-1": 222, "symmetry": "B1g", "relative_intensity": null, "raman_active": true, "kinetic_energy": "Mn 54%, Se 46%", "motion": "stretches Mn–Se"}, {"frequency_cm-1": 222, "symmetry": "B3u (∥ a)", "relative_intensity": 26, "raman_active": false, "kinetic_energy": "Mn 54%, Se 45%", "motion": "stretches Mn–Se"}, {"frequency_cm-1": 226, "symmetry": "Ag", "relative_intensity": null, "raman_active": true, "kinetic_energy": "Ca 78%, Se 22%"}, {"frequency_cm-1": 241, "symmetry": "B1u (∥ c)", "relative_intensity": 22, "raman_active": false, "kinetic_energy": "Mn 54%, Se 40%", "motion": "stretches Mn–Se"}, {"frequency_cm-1": 251, "symmetry": "Ag", "relative_intensity": null, "raman_active": true, "kinetic_energy": "Mn 55%, Se 35%", "motion": "stretches Mn–Se"}, {"frequency_cm-1": 255, "symmetry": "B3g", "relative_intensity": null, "raman_active": true, "kinetic_energy": "Mn 51%, Se 46%", "motion": "stretches Mn–Se"}, {"frequency_cm-1": 264, "symmetry": "B2u (∥ b)", "relative_intensity": 13, "raman_active": false, "kinetic_energy": "Se 42%, Ca 30%, Mn 28%", "motion": "stretches Mn–Se"}]}}, "structure": {"cell": {"a": 4.242, "b": 14.259, "c": 14.486}, "sites": [["Ba", "4c", 0, 0.1165, 0.25], ["Ca", "8f", 0, 0.3713, 0.0515], ["Mn", "4c", 0, 0.8446, 0.25], ["Se", "4a", 0, 0, 0], ["Se", "4c", 0, 0.4402, 0.25], ["Se", "8f", 0, 0.2643, 0.6176]], "relaxed_in": "r²SCAN+rVV10", "starting_structure": "a calculated one from the Alexandria database"}, "ground_state": {"method": "r²SCAN+rVV10", "program": "dft", "energy_above_hull_meV_per_atom": 34, "magnetic_order": "antiferromagnetic"}, "notes_on_the_results": {"notes": ["Those differ slightly, which adds to the error of any difference between the runs, and can by itself fail a check.", "The field's k-mesh was a little too coarse. So HSE06's response is corrected by half of the change that PBEsol+U shows from that mesh to a converged one, since HSE06's electronic permittivity changed by about that share in our tests. Uncorrected, the mean electronic permittivity is 5.12. In our tests HSE06's electronic permittivity was 5% below the measured one in MnO, and 7 to 25% below PBEsol+U's in four oxides.", "No line or strength counts as a value, since the structure is unstable.", "The Born charges, as means over directions and each element's atoms, are 2.68 for Ba, 2.33 for Ca, 1.71 for Mn and −2.26 for Se. A line's dipole needn't follow from the mean Born charges, since their principal values run from −2.80 to −1.71 for Se.", "An imaginary frequency means that in r²SCAN+rVV10 the crystal would distort along that vibration. Moving the atoms along the vibration at 29i cm⁻¹ would lower the space group to Cmc2_1."]}, "run_times": {"this_property": ["r²SCAN+rVV10 finite-difference Γ-point phonons with their ground state (32 atoms, 18 k-points, spin-polarised): 22 min on 16 vCPUs (AMD EPYC).", "r²SCAN+rVV10 single point with Berry-phase polarisation, 28 runs (32 atoms, 32 k-points, spin-polarised): 50 s to 1.9 min each on 16 vCPUs, summing to 32 min.", "HSE06 single point (32 atoms, 6 k-points, spin-polarised): 82 s on 16 vCPUs (AMD EPYC).", "HSE06 DFPT permittivity and Born charges with their ground state (32 atoms, 6 k-points, spin-polarised): 80 min on 32 vCPUs (Intel Xeon).", "PBEsol+U single point (32 atoms, 12 k-points, spin-polarised): 72 s on 4 vCPUs (Intel Xeon).", "PBEsol+U single point (32 atoms, 48 k-points, spin-polarised): 16 s on 16 vCPUs (AMD EPYC).", "PBEsol+U single point with band energies, 3 runs (32 atoms, 48 k-points, spin-polarised): from 31 s (bands at 20 k-points) to 53 s (bands at 49 k-points) on 16 vCPUs (AMD EPYC), summing to 2.1 min.", "PBEsol+U DFPT permittivity and Born charges with their ground state (32 atoms, 6 k-points, spin-polarised): 6.0 min on 16 vCPUs (AMD EPYC).", "PBEsol+U DFPT permittivity and Born charges with their ground state (32 atoms, 18 k-points, further k-points of its own for the field's response, spin-polarised): 3.0 min on 16 vCPUs (AMD EPYC).", "Together these used 61 vCPU-hours."]}}